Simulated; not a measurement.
{"formula": "SrYAgTe3", "space_group": "Cmcm", "property": "phonon spectrum", "method": {"name": "harmonic phonons by finite displacements in r²SCAN+rVV10", "program": "Our DFT code for the forces and phonopy 4.13 for the interpolation, with our own scripts for the force constants and sums", "known_error": "In our tests of r²SCAN, 11 of 136 crystals with a measured structure had an imaginary mode, and in 7 crystals whose lowest mode was at 20i to 73i cm⁻¹, VASP's lay within 9 cm⁻¹ of it."}, "notes": ["The force constants are from frozen waves at 6 distinct wavevectors, on a superlattice that is at least 8 Å across.", "The LO–TO splitting is from Born charges and ε∞ found by perturbation theory in our DFT code with r²SCAN.", "The optical frequencies at Γ are without the shift of the longitudinal modes.", "The zone's boundary is listed only where a wave doubles the cell.", "The dispersion's lines are in the reciprocal axes of the conventional cell, and run from Γ up to the wave that doubles the primitive cell. A point with * is interpolated, which is least sure for the lowest branches, and can make a real mode imaginary. At ζ = 0 the longitudinal modes have their shift for that direction. On a superlattice under 10 Å across, a low mode with * can be off by half or more, as one was in our test of HfVGe.", "A negative frequency is an imaginary one.", "Wavevectors q are in the reciprocal axes of the conventional cell. After ≡ comes the shortest equivalent one.", "The values leave out spin–orbit coupling.", "The remaining notes are on the crystal's structure and ground state.", "r²SCAN+rVV10 puts Cu's and Ag's filled d levels too high, so such a compound's gap is typically 0.6 to 1.1 eV too narrow, and can close.", "With spin–orbit coupling a gap in r²SCAN+rVV10 is usually too narrow, so it needn't be nearer the real one than the gap without."], "caution": "Some of these results are doubtful; see the notes after them.", "structure": {"cell": {"a": 4.409, "b": 14.651, "c": 11.358}, "sites": [["Ag", "4c", 0, 0.4717, 0.25], ["Sr", "4c", 0, 0.7599, 0.25], ["Y", "4a", 0, 0, 0], ["Te", "4c", 0, 0.0892, 0.25], ["Te", "8f", 0, 0.3571, 0.0556]], "relaxed_in": "r²SCAN+rVV10", "starting_structure": "a calculated one, made by putting other elements into a structure from the Materials Project or the Crystallography Open Database and relaxing it with the learned potential PET-OMat"}, "values": {"has_imaginary_modes": true, "most_imaginary_frequency_cm-1": -9, "most_imaginary_at": "q = (1, 0, 0) ≡ (0, 1, 0)", "highest_frequency_cm-1": 186, "optical_frequencies_at_gamma_cm-1": [35, 41, 47, 48, 51, 52, 58, 70, 71, 75, 85, 88, 92, 94, 95, 103, 107, 117, 119, 119, 123, 123, 126, 127, 131, 131, 132, 136, 138, 141, 158, 161, 171], "highest_longitudinal_frequency_at_gamma_cm-1": 186, "frequencies_at_zone_boundary_cm-1": {"q = (1, 0, 0) ≡ (0, 1, 0)": [-9, 38, 41, 42, 44, 46, 46, 46, 52, 60, 62, 62, 75, 88, 88, 91, 94, 95, 100, 101, 120, 120, 122, 122, 124, 127, 129, 133, 134, 134, 134, 137, 144, 155, 172, 185], "q = (0, 0, 1/2)": [17, 17, 27, 27, 42, 42, 48, 48, 60, 60, 78, 78, 81, 81, 83, 83, 94, 94, 103, 103, 115, 115, 121, 121, 128, 128, 131, 131, 134, 134, 140, 140, 162, 162, 168, 168], "q = (1, 0, 1/2) ≡ (0, 1, 1/2)": [37, 37, 40, 40, 42, 42, 47, 47, 53, 53, 78, 78, 80, 80, 80, 80, 94, 94, 98, 98, 113, 113, 121, 121, 129, 129, 133, 133, 134, 134, 135, 135, 154, 154, 178, 178], "q = (1/2, 1/2, 0)": [41, 43, 49, 52, 52, 54, 56, 59, 59, 73, 79, 79, 83, 84, 85, 94, 96, 100, 108, 113, 116, 122, 122, 124, 125, 131, 131, 133, 136, 136, 137, 146, 147, 148, 159, 166], "q = (1/2, 1/2, 1/2)": [41, 41, 50, 50, 53, 53, 59, 59, 76, 76, 79, 79, 82, 82, 84, 84, 95, 95, 109, 109, 118, 118, 126, 126, 130, 130, 133, 133, 137, 137, 143, 143, 147, 147, 163, 163]}, "dispersion_cm-1": {"(ζ, 0, 0)": {"ζ = 0": [0, 0, 0, 35, 41, 47, 48, 51, 51, 58, 70, 71, 75, 85, 88, 92, 95, 95, 103, 107, 117, 119, 119, 123, 126, 127, 129, 131, 131, 136, 138, 141, 158, 161, 171, 176], "ζ = 1/2*": [42, 43, 50, 51, 51, 54, 55, 58, 59, 72, 78, 79, 83, 85, 85, 94, 96, 100, 108, 112, 117, 122, 123, 125, 127, 127, 132, 135, 136, 136, 137, 146, 148, 148, 159, 166], "ζ = 1": [-9, 38, 41, 42, 44, 46, 46, 46, 52, 60, 62, 62, 75, 88, 88, 91, 94, 95, 100, 101, 120, 120, 122, 122, 124, 127, 129, 133, 134, 134, 134, 137, 144, 155, 172, 185]}, "(0, ζ, 0)": {"ζ = 0": [0, 0, 0, 35, 41, 47, 48, 51, 51, 58, 71, 71, 75, 85, 88, 92, 94, 103, 107, 107, 117, 119, 122, 123, 123, 126, 131, 131, 132, 136, 137, 138, 141, 158, 161, 186], "ζ = 1/2*": [7, 25, 35, 39, 40, 46, 46, 48, 50, 60, 63, 66, 75, 85, 90, 92, 93, 102, 104, 107, 116, 119, 122, 123, 124, 125, 128, 132, 133, 135, 136, 139, 142, 157, 167, 185], "ζ = 1": [-9, 38, 41, 42, 44, 46, 46, 46, 52, 60, 62, 62, 75, 88, 88, 91, 94, 95, 100, 101, 120, 120, 122, 122, 124, 127, 129, 133, 134, 134, 134, 137, 144, 155, 172, 185]}, "(0, 0, ζ)": {"ζ = 0": [0, 0, 0, 37, 41, 47, 48, 51, 51, 58, 70, 71, 75, 85, 92, 94, 95, 95, 103, 107, 117, 119, 119, 123, 126, 127, 131, 131, 132, 134, 138, 141, 158, 159, 171, 171], "ζ = 1/4*": [6, 14, 23, 31, 37, 48, 48, 50, 55, 64, 65, 77, 77, 85, 87, 94, 94, 96, 98, 106, 116, 116, 120, 122, 127, 130, 131, 132, 132, 135, 139, 141, 159, 160, 169, 170], "ζ = 1/2": [17, 17, 27, 27, 42, 42, 48, 48, 60, 60, 78, 78, 81, 81, 83, 83, 94, 94, 103, 103, 115, 115, 121, 121, 128, 128, 131, 131, 134, 134, 140, 140, 162, 162, 168, 168]}}, "density_of_states": {"bin_width_cm-1": 10, "percent_of_modes": [0, 0, 1, 3, 11, 9, 5, 6, 7, 9, 5, 5, 11, 13, 7, 4, 3, 1, 0], "percent_imaginary": "<0.1"}, "mean_frequency_cm-1": null, "zero_point_energy_meV_per_atom": null, "vibrational_entropy_J_per_K_mol_atoms": null, "isochoric_heat_capacity_J_per_K_mol_atoms": null}, "ground_state": {"method": "r²SCAN+rVV10", "program": "our DFT code", "energy_above_hull_meV_per_atom": 11, "magnetic_order": "none"}, "notes_on_the_results": {"notes": ["There are imaginary modes at 1 of the 6 wavevectors that were calculated. The lowest calculated mode is 9i cm⁻¹ at the zone-boundary point q = (1, 0, 0) ≡ (0, 1, 0). It has 56% of its kinetic energy on Te, 20% on Sr and 18% on Y, and moves the atoms mostly along c. So the crystal would probably distort at 0 K, unless zero-point motion prevents it. Heat can make such a structure stable, which harmonic phonons can't show.", "The sums over the modes don't count as values, since they need every mode to be real. With every imaginary mode taken as a real one of the same size, the sums over the zone give a mean frequency of 99 cm⁻¹, a zero-point energy of 18.5 meV per atom, and at 298 K an entropy of 46.0 and a heat capacity of 24.4 J/(K·mol of atoms).", "The remaining notes are on the crystal's structure and ground state.", "The crystal lies 11 meV per atom above another structure of this formula, one from OQMD in space group Pnma."]}, "run_times": {"this_property": ["Our DFT code, r²SCAN+rVV10 single point (12 atoms, 96 k-points): 31 s on 4 vCPUs (AMD EPYC).", "Our DFT code, r²SCAN+rVV10 single point, 56 runs: from 12 s (12 atoms, 96 k-points) to 56 s (24 atoms, 48 k-points) on 16 vCPUs (AMD EPYC), summing to 34 min.", "Our DFT code, r²SCAN DFPT permittivity and Born charges with their ground state (12 atoms, 80 k-points, 605-point k-mesh for the density and further k-points of its own for the field's response): 2.4 min on 16 vCPUs (AMD EPYC).", "phonopy, phonon spectrum and thermal properties from given force constants (12 atoms): 2 s on 4 vCPUs (AMD EPYC).", "phonopy, phonon density of states from given force constants (12 atoms): 3 s on 4 vCPUs (AMD EPYC).", "phonopy, phonon dispersion from given force constants (12 atoms): 2 s on 4 vCPUs (AMD EPYC).", "Together these used 9.9 vCPU-hours."]}}